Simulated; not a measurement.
{"formula": "CaY2HfO6", "space_group": "R3", "property": "spin–orbit splittings at the band edges", "method": {"name": "r²SCAN with spin–orbit coupling", "program": "dft", "known_error": "In our tests on 11 semiconductors with no atom heavier than tellurium, r²SCAN's split-off energies were typically 5% under the measured ones (in Carrier and Wei, arXiv:cond-mat/0403409), while its gaps are usually too narrow, and its spin splittings have had only one test against measurement (Sakano et al., arXiv:1205.3005)."}, "notes": ["The bands, and so the gap, were made self-consistent with spin–orbit coupling, with no atom moved.", "Coordinates of k are in the reciprocal axes of the conventional cell.", "The remaining notes are on the crystal's structure and ground state.", "The gap in r²SCAN is typically 20 to 30% too narrow, by our tests."], "structure": {"cell": {"a": 5.692, "c": 14.922}, "sites": [["Ca", "3a", 0, 0, 0], ["Y", "3a", 0, 0, 0.2186], ["Y", "3a", 0, 0, 0.7212], ["Hf", "3a", 0, 0, 0.5093], ["O", "9b", 0.0073, 0.3699, 0.7803], ["O", "9b", 0.0584, 0.6732, 0.2733]], "relaxed_in": "r²SCAN", "starting_structure": "a calculated one from the Alexandria database"}, "values": {"r²SCAN_gap_without_the_coupling_eV": 5.24, "r²SCAN_gap_with_the_coupling_eV": 5.24, "valence_top_at": "near k = (0.46, −0.04, 0.5)", "conduction_bottom_at": "Γ", "valence_spin_splitting_meV": 10, "valence_spin_splitting_coefficient_α_eV_Å": 0.06, "conduction_spin_splitting_meV": 0, "conduction_spin_splitting_coefficient_α_eV_Å": "under 0.05"}, "ground_state": {"method": "r²SCAN", "program": "dft", "energy_above_hull_meV_per_atom": 49, "magnetic_order": "none"}, "notes_on_the_results": {"notes": ["Without the coupling, neither edge is a threefold level that lies clear of the other bands, so no split-off energy is given.", "Spins at the valence edge: the band's two branches lie 9.9 meV apart. The edge lies 0.092 Å⁻¹ from the zone-boundary point k = (0.5, 0, 0.5), where time reversal makes them meet, and 1.3 meV higher than the band there. Near that point they part by 2αk, with a linear coefficient α of 0.06 eV Å roughly along [2 3 0] and next to nothing across it. The spins keep mostly to one axis, roughly along [1 3 0]. Their component along it makes up 98% of their squared length, with each direction of k weighted by its splitting squared. The points that are equivalent to it, or nearly, have other axes, and over them all the share is 44%. Rashba's pattern makes up 9% of the spins' squared length, with the same weights.", "Spins at the conduction edge: the band's two branches lie within 1 meV of each other. Near Γ they have no splitting that is linear in k, or one with a coefficient under 0.05 eV Å. The fit gives about 0.029, which is too small to be resolved here."]}, "run_times": {"this_property": ["r²SCAN+SOC single point with band energies (10 atoms, 4×4×4 k-mesh, with a search for the band edges over many further k-points): 28 s on 16 vCPUs (AMD EPYC)."]}}